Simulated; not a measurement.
{"material": "amorphous SiO₂/largely crystalline HfO₂ with an oxide layer of 75% Yb and 25% Be", "family": "dipole layers between amorphous silica and largely crystalline hafnia", "design": {"dopant": "Be", "codopant": "Yb", "share": 75}, "added_cations_1e14_per_cm2": {"Be": 1.81, "Yb": 5.44}, "method": "Learned potentials made this structure. NEP89 quenched the two films, and PET-MAD relaxed them, and then, with every mass set to 25 u, melted the middle of the stack at 5000 K, held it at 3200 K for 4.5 ps, cooled it to 1400 K in 9 ps and then to 100 K, and relaxed it. r²SCAN in VASP at 420 eV (PAW, Γ point, dipole correction) then relaxed it for up to 12 steps, towards 0.12 eV/Å. Atoms tagged 0 stayed where the potentials put them, and those tagged 2 moved as one body. A threshold shift is the vacuum step of a blank, which is the same stack with a layer of HfO₂, less this stack's. The learned potential is poor for open 4f shells, so it melted Lu in place of Yb, and only the DFT relaxation tells the two apart. There Yb is trivalent, with its 4f electrons held in the core, so their levels are left out of the gap. Our DFT code has no PAW file of Eu, Gd or Yb with 4f in the core, so VASP calculated these cells. The undoped ones are our DFT code's.", "check_against_measurements": "This method missed its check: for six elements, differences between mean shifts were 0.32 V off, where 0.25 was allowed and predicting no change gives 0.44. That supports a large change's direction, and not its size. The other quantities are unchecked. No measured shift was compared for Be. No measured shift was compared for Yb.", "limits": "There is no silicon channel, gate metal or fixed charge, and the layer was put at the interface by hand. The potentials have no explicit long-range electrostatics. PET-MAD's energies favour large dipoles more than r²SCAN's do, so it probably exaggerates differences between layers. The slab's free faces can set its gap. The melt's height is fixed by an assumed volume for each oxide, which the added thickness mostly repeats.", "note": "This is one small glass. Its step scatters from glass to glass by 0.6 to 1.2 V, depending on the layer, so only the mean of many is a prediction. A state's shares are of its weight inside VASP's PAW spheres, and another division would give other shares.", "zero_of_the_shifts": "The blank only adds HfO₂ to HfO₂, which should shift nothing, yet its vacuum step lies 0.26 ± 0.05 V from that of the stack with no layer, for an unknown cause. So the zero of these shifts is unsure by about that much, and those from the blank were mostly more negative than the measured ones.", "threshold_shift_of_all_cells_V": {"mean": -0.31, "standard_error": 0.082, "cells": 125, "mean_from_the_stack_with_no_layer": -0.051}, "left_out_of_the_mean_because": "the gap was under 0.2 eV", "r2SCAN": {"vacuum_step_hafnia_less_silica_eV": 0.111, "slab_gap_eV": 0.053, "highest_filled_state_shares": {"O": 0.93, "Si": 0.0, "Hf": 0.03, "Yb": 0.03, "Be": 0.0}, "lowest_empty_state_shares": {"O": 0.52, "Si": 0.48, "Hf": 0.0, "Yb": 0.0, "Be": 0.0}, "threshold_shift_V": -1.787, "largest_force_left_eV_per_angstrom": 0.529, "dopants": {"Be": {"effective_coordination_number": 3.05, "oxygen_bond_angstrom": 1.593, "share_of_its_oxygens_on_Si": 0.33, "share_of_its_oxygens_on_Hf": 0.83}, "Yb": {"effective_coordination_number": 4.63, "oxygen_bond_angstrom": 2.165, "share_of_its_oxygens_on_Si": 0.64, "share_of_its_oxygens_on_Hf": 0.48}}, "Si_O_Si_bridges": 38, "oxygens_on_one_Si": 19, "O_O_bonds": 0}, "structure_from_the_learned_potentials": {"cell_angstrom": [10.5, 10.5, 29.0], "elements": "O O O O Si O O Si Si Si O O Si O O O O Si Si O O O O O Si Si O Si O O O O O Si Si Si O Si Si Si Si O O O O O O Si O O O O O O O O O O Si Si Si O O Si O O Si O O O Si O O O Hf O O Hf O O O Hf O O Hf O Hf Hf O O O O Hf Hf Hf O O O Hf Hf O O O O O O O Hf Hf Hf Hf O O Hf Hf O O O O Hf O O Hf Hf O Hf O Hf O O O Hf O O O O O O Hf O O O O O O Yb O O O O O Yb Yb O Yb O Yb Be O Yb O O Be", "tags": "0100101111100111011011101001101010000000011100100110101000010000011011102121121212222122211211122112222222111111122211111211211212121212222212111111111111111111111", "positions_angstrom": [[6.782, 2.084, 7.581], [8.377, 8.754, 10.88], [2.41, 1.189, 8.379], [6.141, 0.869, 5.342], [1.71, 7.577, 14.416], [6.708, 7.78, 6.61], [7.611, 7.979, 14.565], [10.355, 2.417, 10.826], [0.005, 5.198, 9.917], [6.894, 5.954, 11.944], [5.176, 2.211, 12.197], [4.824, 8.987, 5.463], [7.979, 6.825, 7.028], [4.475, 4.17, 13.826], [4.356, 5.778, 10.378], [1.345, 5.193, 10.804], [10.348, 5.186, 8.264], [2.836, 1.975, 9.773], [8.432, 7.409, 10.004], [9.706, 1.882, 7.984], [1.425, 2.258, 10.501], [6.066, 9.354, 19.504], [9.742, 6.542, 10.38], [5.014, 4.557, 7.779], [5.148, 0.892, 11.268], [10.426, 5.354, 6.648], [1.465, 5.712, 6.196], [5.742, 3.46, 13.021], [4.966, 8.431, 14.836], [2.702, 5.34, 8.474], [9.736, 3.774, 10.232], [10.083, 3.88, 6.092], [10.166, 2.538, 12.437], [9.359, 0.531, 8.818], [7.016, 2.098, 5.969], [4.957, 0.007, 6.07], [5.346, 5.989, 5.52], [6.513, 0.741, 8.438], [1.21, 9.049, 8.102], [5.143, 7.518, 6.13], [9.977, 2.309, 6.438], [7.107, 6.531, 10.435], [8.17, 0.301, 13.952], [6.096, 4.553, 11.899], [9.336, 6.486, 6.153], [7.905, 10.429, 8.457], [3.632, 0.853, 10.642], [2.366, 6.455, 7.347], [0.948, 1.643, 6.103], [6.009, 7.033, 12.871], [6.117, 1.073, 9.955], [7.331, 5.355, 7.217], [10.311, 9.678, 15.87], [8.602, 1.874, 5.629], [3.72, 3.315, 9.613], [1.222, 7.476, 7.892], [6.362, 3.542, 5.568], [3.753, 7.246, 6.993], [2.174, 0.802, 6.783], [1.131, 10.363, 15.192], [5.979, 4.816, 6.498], [10.334, 9.829, 8.377], [5.356, 10.391, 7.668], [4.13, 4.898, 9.095], [1.809, 9.721, 6.754], [6.087, 6.012, 15.52], [3.19, 3.403, 14.557], [3.577, 0.885, 5.962], [9.566, 1.059, 10.337], [2.55, 4.13, 15.943], [6.081, 7.337, 14.541], [8.545, 7.534, 8.348], [7.679, 5.587, 21.832], [9.422, 4.116, 19.816], [2.427, 6.706, 22.128], [1.984, 9.261, 14.297], [0.746, 6.697, 18.517], [9.429, 1.455, 22.13], [9.212, 6.887, 19.981], [7.677, 8.113, 21.64], [0.722, 1.282, 14.605], [4.177, 4.123, 23.228], [4.169, 2.866, 21.645], [5.928, 8.079, 23.591], [2.427, 1.458, 22.13], [7.656, 4.233, 17.989], [5.929, 6.705, 22.123], [4.176, 9.372, 23.226], [2.43, 5.272, 23.658], [2.286, 10.495, 16.38], [1.029, 9.166, 18.834], [0.674, 8.113, 21.642], [7.647, 8.114, 19.482], [2.182, 0.294, 18.411], [3.997, 2.982, 19.516], [5.93, 5.271, 23.652], [0.675, 2.864, 21.647], [8.752, 9.044, 17.977], [5.593, 0.424, 18.355], [5.928, 1.455, 22.128], [9.428, 2.828, 23.6], [2.425, 8.079, 23.598], [5.927, 0.019, 23.655], [2.428, 0.021, 23.656], [4.177, 0.34, 21.836], [7.677, 2.863, 21.644], [2.393, 4.206, 19.152], [9.226, 5.55, 18.396], [7.826, 2.683, 19.432], [0.588, 3.009, 19.496], [4.292, 7.88, 19.492], [0.333, 4.348, 17.668], [3.917, 1.567, 18.094], [0.677, 9.368, 23.227], [7.678, 9.368, 23.225], [9.428, 0.018, 23.656], [4.085, 6.488, 17.883], [8.978, 1.982, 15.955], [5.104, 4.049, 18.379], [8.764, 2.176, 14.02], [9.502, 6.571, 16.606], [7.678, 0.338, 21.838], [2.194, 5.58, 17.529], [5.99, 5.547, 17.474], [9.427, 8.076, 23.594], [10.481, 8.191, 17.243], [2.527, 7.174, 20.077], [7.679, 4.121, 23.225], [5.87, 1.869, 19.98], [9.427, 5.27, 23.654], [1.734, 7.213, 16.088], [0.678, 4.12, 23.231], [2.296, 1.633, 20.041], [5.927, 2.831, 23.596], [3.812, 9.553, 18.516], [0.678, 0.337, 21.837], [0.68, 5.585, 21.838], [2.426, 2.83, 23.602], [9.43, 6.704, 22.125], [4.169, 8.115, 21.642], [9.477, 1.659, 20.011], [4.177, 5.589, 21.837], [5.936, 6.828, 20.023], [7.416, 6.775, 18.03], [5.899, 0.012, 16.425], [9.158, 6.168, 14.494], [7.488, 1.186, 18.126], [2.067, 3.718, 13.37], [0.782, 1.715, 17.937], [10.08, 3.996, 14.461], [5.596, 10.165, 12.186], [8.143, 0.028, 16.331], [0.481, 2.848, 16.144], [7.015, 3.077, 13.92], [7.414, 9.232, 12.683], [2.741, 6.788, 13.501], [3.01, 5.38, 12.025], [1.144, 7.825, 19.75], [8.264, 5.739, 12.707], [4.183, 10.341, 15.152], [3.626, 1.886, 14.781], [0.196, 7.346, 13.958], [0.542, 3.537, 13.324]]}, "structure_after_r2SCAN": {"cell_angstrom": [10.5, 10.5, 29.0], "elements": "O O O O Si O O Si Si Si O O Si O O O O Si Si O O O O O Si Si O Si O O O O O Si Si Si O Si Si Si Si O O O O O O Si O O O O O O O O O O Si Si Si O O Si O O Si O O O Si O O O Hf O O Hf O O O Hf O O Hf O Hf Hf O O O O Hf Hf Hf O O O Hf Hf O O O O O O O Hf Hf Hf Hf O O Hf Hf O O O O Hf O O Hf Hf O Hf O Hf O O O Hf O O O O O O Hf O O O O O O Yb O O O O O Yb Yb O Yb O Yb Be O Yb O O Be", "tags": "0100101111100111011011101001101010000000011100100110101000010000011011102121121212222122211211122112222222111111122211111211211212121212222212111111111111111111111", "positions_angstrom": [[6.782, 2.084, 7.581], [8.407, 8.748, 10.85], [2.41, 1.189, 8.379], [6.141, 0.869, 5.342], [1.845, 7.593, 14.24], [6.708, 7.78, 6.61], [7.733, 7.825, 14.351], [10.367, 2.403, 10.791], [0.036, 5.188, 9.923], [6.963, 5.841, 11.826], [5.102, 2.213, 12.118], [4.824, 8.987, 5.463], [7.979, 6.825, 7.028], [4.539, 4.22, 13.676], [4.41, 5.845, 10.311], [1.39, 5.146, 10.78], [10.348, 5.186, 8.264], [2.852, 1.962, 9.782], [8.474, 7.394, 9.994], [9.706, 1.882, 7.984], [1.431, 2.202, 10.481], [6.184, 9.265, 19.227], [9.817, 6.568, 10.356], [5.014, 4.557, 7.779], [5.137, 0.866, 11.253], [10.426, 5.354, 6.648], [1.465, 5.712, 6.196], [5.779, 3.438, 12.899], [5.171, 8.414, 14.652], [2.702, 5.34, 8.474], [9.752, 3.761, 10.197], [10.083, 3.88, 6.092], [10.209, 2.506, 12.388], [9.359, 0.531, 8.818], [7.016, 2.098, 5.969], [4.957, 0.007, 6.07], [5.346, 5.989, 5.52], [6.513, 0.741, 8.438], [1.21, 9.049, 8.102], [5.143, 7.518, 6.13], [9.977, 2.309, 6.438], [7.162, 6.488, 10.343], [8.243, 0.306, 13.847], [6.175, 4.432, 11.699], [9.336, 6.486, 6.153], [7.905, 10.429, 8.457], [3.64, 0.781, 10.586], [2.366, 6.455, 7.347], [0.948, 1.643, 6.103], [6.032, 6.85, 12.76], [6.134, 1.042, 9.964], [7.331, 5.355, 7.217], [10.467, 9.657, 15.678], [8.602, 1.874, 5.629], [3.715, 3.323, 9.644], [1.222, 7.476, 7.892], [6.362, 3.542, 5.568], [3.753, 7.246, 6.993], [2.174, 0.802, 6.783], [1.286, 10.358, 15.001], [5.979, 4.816, 6.498], [10.334, 9.829, 8.377], [5.356, 10.391, 7.668], [4.13, 4.898, 9.095], [1.809, 9.721, 6.754], [6.155, 5.926, 15.395], [3.301, 3.396, 14.446], [3.577, 0.885, 5.962], [9.561, 1.046, 10.33], [2.677, 4.114, 15.824], [6.18, 7.21, 14.393], [8.545, 7.534, 8.348], [7.773, 5.538, 21.598], [9.523, 4.059, 19.598], [2.521, 6.657, 21.895], [2.098, 9.267, 14.055], [0.843, 6.667, 18.305], [9.523, 1.406, 21.896], [9.312, 6.825, 19.759], [7.77, 8.064, 21.406], [0.883, 1.295, 14.447], [4.271, 4.073, 22.995], [4.263, 2.817, 21.412], [6.021, 8.03, 23.358], [2.52, 1.408, 21.896], [7.761, 4.192, 17.79], [6.023, 6.656, 21.89], [4.27, 9.322, 22.993], [2.524, 5.223, 23.425], [2.474, 10.455, 16.158], [1.161, 9.119, 18.579], [0.768, 8.063, 21.409], [7.754, 8.058, 19.255], [2.305, 0.264, 18.175], [4.086, 2.914, 19.328], [6.024, 5.222, 23.418], [0.769, 2.814, 21.414], [8.872, 8.971, 17.751], [5.678, 0.377, 18.162], [6.022, 1.406, 21.895], [9.522, 2.778, 23.366], [2.519, 8.03, 23.364], [6.021, -0.03, 23.421], [2.522, -0.028, 23.422], [4.271, 0.291, 21.603], [7.771, 2.814, 21.411], [2.502, 4.155, 18.957], [9.322, 5.502, 18.196], [7.909, 2.644, 19.234], [0.673, 2.956, 19.303], [4.398, 7.837, 19.273], [0.453, 4.319, 17.503], [4.027, 1.532, 17.875], [0.771, 9.319, 22.994], [7.772, 9.318, 22.992], [9.522, -0.031, 23.423], [4.187, 6.445, 17.689], [9.103, 1.982, 15.818], [5.24, 4.022, 18.3], [8.8, 2.2, 13.931], [9.642, 6.503, 16.396], [7.772, 0.289, 21.604], [2.294, 5.553, 17.416], [6.091, 5.497, 17.36], [9.52, 8.027, 23.361], [10.582, 8.156, 17.026], [2.632, 7.122, 19.834], [7.773, 4.072, 22.991], [5.956, 1.792, 19.771], [9.52, 5.221, 23.42], [1.862, 7.236, 15.898], [0.772, 4.07, 22.998], [2.393, 1.58, 19.819], [6.02, 2.781, 23.363], [3.92, 9.527, 18.338], [0.772, 0.287, 21.603], [0.773, 5.536, 21.605], [2.52, 2.781, 23.368], [9.523, 6.655, 21.892], [4.263, 8.066, 21.409], [9.569, 1.617, 19.782], [4.27, 5.54, 21.604], [6.041, 6.757, 19.776], [7.544, 6.726, 17.806], [6.039, -0.048, 16.237], [9.307, 6.136, 14.308], [7.577, 1.15, 17.946], [2.145, 3.697, 13.282], [0.902, 1.676, 17.734], [10.154, 3.975, 14.346], [5.614, 10.201, 12.243], [8.282, 0.045, 16.24], [0.605, 2.838, 15.991], [7.029, 3.03, 13.804], [7.456, 9.212, 12.661], [2.922, 6.849, 13.334], [3.119, 5.356, 11.979], [1.264, 7.8, 19.51], [8.338, 5.587, 12.57], [4.384, 10.34, 14.905], [3.809, 1.9, 14.63], [0.344, 7.293, 13.757], [0.627, 3.483, 13.236]]}, "run_times": ["melt and quench of 2 cells with the learned potential PET-MAD, 64 runs (163 atoms): 3,358 to 9,322 s each on 4 vCPUs (AMD EPYC).", "r²SCAN relaxation in VASP, 128 runs (163 atoms): 1,114 to 22,033 s each on 16 vCPUs (AMD EPYC, Intel Xeon).", "HSE06 single point in VASP, 4 runs (163 atoms): 1,211 to 2,397 s each on 16 vCPUs (AMD EPYC, Intel Xeon)."]}